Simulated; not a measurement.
{"material": "amorphous Al₈₀Li₂₀ oxide", "nominal_atomic_percent": {"Al": 34.78, "Li": 8.7, "O": 56.52}, "how_its_cells_were_made": "The learned potential PET-MAD-S 1.6 cooled 6 melts of about 100 atoms (starting temperature 3500 to 3800 K) at 95 to 100 K/ps, with its pressure corrected to DFT's, to 45% of their starting temperature, and then to 300 K in a few ps. VASP, in r²SCAN+rVV10 without spin, then relaxed each glass's atoms and volume at 0 K. Springs kept the hot anions from pairing. So fast a quench leaves more disorder than a real glass has, and the composition may really crystallise or unmix.", "cell": "Number 4 of 6. One cell's values scatter about the glass's.", "atoms_in_the_cell": {"Al": 35, "Li": 9, "O": 57}, "structure": {"method": "A learned potential's quench, last relaxed in r²SCAN+rVV10 by our DFT code.", "cubic_cell_side_angstrom": 10.315, "positions_angstrom": {"Al": [[0.66, 7.06, 8.67], [7.93, 4.3, 8.86], [6.59, 7.22, 9.33], [1.38, 0.97, 2.8], [6.69, 4.93, 2.56], [0.02, 0.01, 5.7], [9.65, 8.64, 2.9], [1.98, 4.27, 7.22], [7.3, 0.79, 5.15], [6.88, 10.13, 9.86], [0.67, 4.3, 9.58], [1.86, 2.7, 4.95], [6.51, 1.66, 2.43], [2.92, 10.14, 5.22], [1.29, 9.59, 0.66], [10.31, 7.44, 5.71], [5.71, 2.72, 0.27], [3.95, 10.28, 2.36], [2.92, 7.62, 6.0], [6.43, 8.04, 1.87], [3.79, 6.52, 8.34], [9.29, 5.1, 3.9], [1.34, 3.72, 2.38], [1.71, 1.62, 7.46], [9.99, 10.31, 8.99], [9.32, 2.04, 3.97], [4.33, 1.05, 8.71], [5.69, 8.3, 6.38], [7.76, 7.99, 4.67], [4.98, 3.86, 7.94], [2.24, 5.5, 4.27], [2.22, 1.92, 10.18], [1.38, 6.72, 1.49], [5.18, 5.82, 5.27], [7.05, 3.81, 5.65]], "Li": [[4.13, 6.85, 2.55], [8.97, 5.75, 0.69], [8.11, 9.06, 7.47], [8.24, 6.33, 7.29], [1.87, 9.31, 7.97], [9.36, 2.96, 6.54], [4.59, 2.28, 5.68], [4.05, 8.31, 0.26], [9.7, 2.29, 0.67]], "O": [[5.64, 4.63, 6.54], [7.03, 8.48, 0.25], [4.56, 2.26, 7.53], [9.6, 8.88, 4.77], [5.08, 1.04, 3.08], [1.75, 2.95, 8.66], [2.67, 10.1, 3.54], [0.08, 7.13, 2.57], [0.54, 0.94, 10.18], [6.79, 7.84, 7.7], [0.62, 6.07, 10.31], [8.92, 1.12, 5.69], [6.26, 7.22, 5.06], [3.72, 6.51, 4.41], [0.67, 4.51, 3.92], [2.78, 4.22, 5.5], [6.21, 3.36, 1.84], [2.34, 7.48, 7.99], [2.77, 1.4, 5.91], [4.88, 6.94, 9.59], [4.15, 9.12, 5.88], [7.86, 1.14, 3.41], [9.8, 7.64, 7.37], [2.36, 2.55, 3.25], [2.3, 8.14, 1.02], [8.42, 5.12, 2.39], [0.38, 0.41, 7.42], [7.05, 9.43, 5.64], [2.28, 5.45, 2.39], [1.52, 3.45, 0.66], [0.49, 8.8, 9.51], [10.28, 2.38, 2.45], [7.82, 5.98, 9.38], [5.39, 10.07, 8.98], [2.65, 0.59, 8.66], [4.44, 6.89, 6.75], [4.87, 8.86, 1.91], [7.85, 8.42, 2.93], [5.94, 6.39, 1.99], [8.3, 10.31, 8.88], [0.63, 1.17, 4.47], [0.27, 9.9, 2.15], [2.54, 0.6, 1.24], [1.6, 9.13, 5.88], [0.9, 2.95, 6.44], [6.4, 2.17, 5.53], [8.09, 4.2, 7.13], [6.25, 3.69, 9.23], [6.69, 1.21, 0.67], [1.49, 6.62, 5.45], [3.49, 4.81, 8.19], [6.24, 4.72, 4.24], [8.92, 6.51, 4.99], [0.79, 5.29, 8.03], [4.12, 2.16, 10.16], [9.31, 3.71, 9.76], [8.67, 3.58, 4.66]]}}, "density": {"method": "The volume that VASP's r²SCAN+rVV10 gave after the learned potential's quench.", "known_error": "It was 4% from the measured density (root mean square) in 45 oxide glasses and dense films.", "g_per_cm3": 2.9}, "thermal_conductivity": {"method": "Calculated by the harmonic theory of Allen and Feldman, in r²SCAN+rVV10 without spin, by our plane-wave PAW DFT code. That relaxed the cell's atoms again at its volume, to 0.003 eV/Å, and found its force constants by perturbation theory, at 500 eV and Γ. They were interpolated to 4×4×4 wavevectors, with the long-ranged forces of the Born charges. A mode's diffusivity sums its couplings to the others by the heat flux, and we gave that sum's delta function a Gaussian's standard deviation of 1.5 meV, which is four spacings of the lower half of the modes. The modes have Bose–Einstein statistics, and the structure is frozen at every temperature. Anharmonicity, the long free paths of sound waves, any electrons' heat and a film's interfaces are left out.", "known_error": "It usually reads low, and it failed its check on films. For about 55 bulk oxide glasses at room temperature, it gave a median 0.8 of the measured value, and 0.65 to 1.1 for eight in ten. About a quarter of those were measured as diffusivities, which we multiplied by our own heat capacities. For 19 oxide and nitride films the median was 0.8 too, but that range was 0.5 to 1.6, and it predicted the changes between one laboratory's films no better than assuming none. In–Zn and In–Ga–Zn oxides read 0.45 to 0.75, and no oxide of Hf or Zr could be checked. Other temperatures are nearly unchecked, and the cold values can be much lower still, as Si₃N₄'s was at 100 K.", "at_300_k_w_per_m_k": 1.49, "along_x_y_and_z_at_300_k_w_per_m_k": [1.46, 1.53, 1.49], "by_temperature_w_per_m_k": {"100 K": 0.572, "150 K": 0.906, "200 K": 1.16, "250 K": 1.35, "300 K": 1.49, "400 K": 1.67, "500 K": 1.78, "600 K": 1.84}}, "dielectric_response": {"method": "Perturbation theory in r²SCAN+rVV10 by our DFT code, on a shifted 2×2×2 mesh, with the ions' part from the harmonic modes at Γ. One soft mode can dominate that part in a cell.", "known_error": "These weren't themselves checked against measurements. In 356 oxide cells both constants were a median 2% above those of a method in VASP, whose static constant erred by about 25% against measured oxides. That one was 1.6 to 1.8 times too high for five of nine films with much La or Zr, and only 0.4 to 0.6 of the four highest measured constants, those of Nb₂O₅, SrTa₂O₆, LaLuO₃ and a bismuth borate.", "electronic_dielectric_constant": 2.71, "static_dielectric_constant": 8.25, "mean_born_charges_e": {"Al": 2.67, "Li": 1.05, "O": -1.81}}, "run_times": ["r²SCAN+rVV10 relaxation, perturbation theory with a field and Allen–Feldman sums in our DFT code (101 atoms): 323 s on 16 vCPUs (AMD EPYC)."]}